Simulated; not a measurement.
{"formula": "Sr(N3)F", "space_group": "P2_1/m", "property": "band gap under pressure", "method": {"name": "r²SCAN, from cells of slightly less and more volume with the shape and atoms relaxed, at 0 K", "program": "dft", "known_error": "In our tests of r²SCAN on nine mostly stiff crystals without moments, the gap's dE/d ln V was on average 1.0 eV from the measured one and its dE/dP 7 meV per GPa, though a soft crystal's error per GPa can be many times that."}, "notes": ["The remaining notes are on the crystal's structure and ground state.", "r²SCAN makes azides too stable beside N₂. So an azide can seem stable though the real one would release energy by giving off N₂.", "The gap in r²SCAN is typically 20 to 30% too narrow, by our tests."], "caution": "Some of these results are doubtful; see the notes after them.", "values": {"gap_slope_with_pressure_meV_per_GPa": -0.4, "gap_slope_with_log_volume_eV": 0.01, "least_direct_gap_slope_with_log_volume_eV": -0.05, "hydrostatic_bulk_modulus_GPa": 30.6}, "structure": {"cell": {"a": 5.57, "b": 3.91, "c": 6.723, "beta": 100.08}, "sites": [["Sr", "2e", 0.1685, 0.25, 0.3075], ["N", "2e", 0.1414, 0.25, 0.8831], ["N", "2e", 0.3373, 0.25, 0.8403], ["N", "2e", 0.5307, 0.25, 0.7966], ["F", "2e", 0.8076, 0.25, 0.4714]], "relaxed_in": "r²SCAN", "starting_structure": "a calculated one from the Alexandria database"}, "ground_state": {"method": "r²SCAN", "program": "dft", "energy_above_hull_meV_per_atom": 77, "band_gap_eV": 4.83, "magnetic_order": "none"}, "notes_on_the_results": {"notes": ["With 2% less and more volume (steps of 0.02 in ln V), and the shape and atoms relaxed, the pressure changes by +0.63 and −0.59 GPa, which is a bulk modulus of 30.6 GPa. Each 1% of volume changes a by 0.58%, b by −0.09% and c by 0.39%, and the angles too.", "The r²SCAN gap changes by −1 meV when squeezed and by 0 meV when stretched, so dE/d ln V is 0.01 eV and dE/dP is −0.4 meV per GPa.", "The least direct gap changes by +3 meV when squeezed and by +1 meV when stretched, so its dE/d ln V is −0.05 eV and its dE/dP is 1.7 meV per GPa. The two sides differ, so that slope is rough.", "A slope of under 1 eV in the volume is within the method's error, so even its sign is unsure."]}, "run_times": {"this_property": ["r²SCAN relaxation in a fixed cell, 9 runs (10 atoms, 252 k-points): from 6 s to 17 s (both of those: 3 steps) on 16 vCPUs, summing to 1.9 min.", "r²SCAN single point with band energies, 3 runs (10 atoms, 60 k-points): from 10 s to 16 s (both of those: bands at 69 k-points) on 4 vCPUs (AMD EPYC), summing to 41 s.", "Together these used 33 vCPU-minutes."]}}